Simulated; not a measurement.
{"formula": "Cd3PtO2(BO3)2", "space_group": "C2/m", "property": "orbital make-up of the electronic states", "method": {"name": "r²SCAN, with Löwdin's projections of the states", "program": "our DFT code", "known_error": "In our tests on 61 crystals, our DFT code and VASP agreed within 0.05 eV on a centre and 1 point on a share nine times in ten, but another choice of orbitals often changes a share by 10 to 60% of itself, and typically moves a centre by 0.1 eV, or by 0.3 for an early metal's d and 0.7 for a metal's p."}, "notes": ["Our DFT code projects the states on free atoms' orbitals, made orthogonal by Löwdin's method, and our own script averages over energy, so counts and shares are approximate.", "A shell's centre is the mean energy of the middle 80% of its filled states, over all its element's atoms, and its marks are the means around their 10% and 90% points. Its count includes its share of the bonds, so a formally empty shell has one too.", "What a shell has below the lowest energy that is counted, as in the 2s bands of N, O and F, is left out, so its count can be short.", "In our tests against measurement (in arXiv:1505.05245 and arXiv:2007.11150), r²SCAN put the d states of Zn and Cd 1.6 to 3.2 eV too high.", "Energies are from the valence-band top, and states are counted down to −12 eV, or −17 for Cd 4d. A shell may have gaps between its marks, so its centre is a mean and needn't be a level. Weight in a distant band can pull a mark far out, and the centre too.", "The shares of the highest filled and the lowest empty state are means over any states that are degenerate with them. Those within 0.3 eV can differ, since a flatter band nearby can outweigh that state.", "The rest of the states lies in shells that aren't named, such as most elements' outer s, or in no orbital, as between the atoms. Most metals' empty p shells aren't projected on, so their neighbours' counts and shares take in part of that weight.", "These states are calculated without spin–orbit coupling, which would split Pt 5d.", "The remaining notes are on the crystal's structure and ground state.", "The gap of an oxide of Zn, Cd, In or tetravalent Sn in r²SCAN is often half the real one."], "values": {"filled_shells": {"Cd 4d": {"electrons_per_atom": 9.9, "centre_eV": -6.48, "lower_mark_eV": -7.4, "upper_mark_eV": -4.4}, "Pt 5d": {"electrons_per_atom": 7.7, "centre_eV": -3.34, "lower_mark_eV": -6.9, "upper_mark_eV": -0.6}, "B 2p": {"electrons_per_atom": 1.0, "centre_eV": -4.65, "lower_mark_eV": -7.3, "upper_mark_eV": -2.2}, "O 2p": {"electrons_per_atom": 5.1, "centre_eV": -3.32, "lower_mark_eV": -7.1, "upper_mark_eV": -0.7}}, "shares_within_0.3_eV_of_the_valence_band_top_percent": {"O 2p": 60, "Pt 5d": 32, "Cd 4d": 4, "the rest": 4}, "shares_within_0.3_eV_of_the_conduction_band_bottom_percent": {"Pt 5d": 48, "O 2p": 40, "Cd 4d": 1, "the rest": 11}, "shares_of_the_highest_filled_state_percent": {"O 2p": 53, "Pt 5d": 43, "Cd 4d": 2, "the rest": 3}, "shares_of_the_lowest_empty_state_percent": {"Pt 5d": 50, "O 2p": 38, "the rest": 11}}, "structure": {"cell": {"a": 17.605, "b": 3.277, "c": 5.648, "beta": 90.54}, "sites": [["Cd", "2a", 0, 0, 0], ["Cd", "4i", 0.186, 0, 0.6962], ["Pt", "2d", 0, 0.5, 0.5], ["B", "4i", 0.3549, 0, 0.81], ["O", "4i", 0.0539, 0, 0.6428], ["O", "4i", 0.3113, 0, 0.6098], ["O", "4i", 0.3293, 0, 0.0346], ["O", "4i", 0.4358, 0, 0.7914]], "relaxed_in": "r²SCAN", "starting_structure": "a guess, made by putting other elements into another crystal's structure, and relaxing or resizing it with learned potentials"}, "ground_state": {"method": "r²SCAN", "program": "our DFT code", "energy_above_hull_meV_per_atom": 0, "magnetic_order": "none"}, "run_times": {"this_property": ["Our DFT code, r²SCAN single point with density of states (14 atoms, 320 k-points, 2,890-point k-mesh for the density of states): 66 s on 16 vCPUs (Intel Xeon)."]}}